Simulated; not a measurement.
{"formula": "Na3Bi2MnSe6", "space_group": "P-1", "property": "effective masses", "method": {"name": "r²SCAN+rVV10 without spin–orbit coupling or phonons, as the bare bands' conductivity masses, averaged over each edge's carriers at 300 K", "program": "The DFT code and BoltzTraP2 26.3.1", "known_error": "We have no test on magnets, whose masses depend strongly on the functional."}, "notes": ["A carrier's mass is the harmonic mean over directions.", "The distance to the next band is the least at one k-point, among the states within 0.1 eV of the edge.", "A density-of-states mass is that of one band with both spins which would hold as many carriers.", "Spin–orbit coupling on its heavy atoms can change the masses markedly.", "The moments are held in their order, which a real crystal may have lost at 300 K. Another order, even of nearly the same energy, can halve or double a heavy mass.", "Coordinates of k are in the reciprocal axes of the conventional cell.", "The remaining notes are on the crystal's structure and ground state.", "Without spin–orbit coupling, the gap in r²SCAN+rVV10 of a compound of Pb, Bi or Po can be far wider than the real one, as it is in PbTe and Bi₂Te₃.", "r²SCAN+rVV10 can choose the wrong magnetic order, or give one to a crystal that really has none."], "caution": "Some of these results are doubtful; see the notes after them.", "structure": {"cell": {"a": 7.031, "b": 7.04, "c": 7.282, "alpha": 80.47, "beta": 71.19, "gamma": 60.7}, "sites": [["Na", "1a", 0, 0, 0], ["Na", "2i", 0.3266, 0.3481, 0.9987], ["Bi", "2i", 0.1611, 0.6648, 0.5006], ["Mn", "1f", 0.5, 0, 0.5], ["Se", "2i", 0.0964, 0.3194, 0.7433], ["Se", "2i", 0.2803, 0.9988, 0.2787], ["Se", "2i", 0.4265, 0.7028, 0.7226]], "relaxed_in": "r²SCAN+rVV10", "starting_structure": "a calculated one from the Alexandria database"}, "values": {"electron_mass_mₑ": 1.1, "electron_masses_by_direction_mₑ": {"at 18° from [11−1]": 0.79, "at 18° from [1−10]": 1.1, "at 23° from [1−1−1]": 2.2}, "electron_density_of_states_mass_mₑ": 1.2, "effective_density_of_conduction_states_at_300_K_per_cm3": 3.3e+19, "conduction_bottom_at": "near k = (0.29, 0.37, 0.38)", "distance_to_the_next_conduction_band_of_its_spin_eV": 1.88, "distance_to_the_conduction_bottom_of_the_other_spin_eV": 1.62, "hole_mass_mₑ": 0.96, "hole_masses_by_direction_mₑ": {"at 21° from [1−10]": 0.69, "at 13° from [111]": 1.0, "at 18° from [01−1]": 1.5}, "hole_density_of_states_mass_mₑ": 1.2, "effective_density_of_valence_states_at_300_K_per_cm3": 3.4e+19, "valence_top_at": "near k = (0.17, 0.13, −0.18)", "distance_to_the_next_valence_band_of_its_spin_eV": 0.11, "distance_to_the_valence_top_of_the_other_spin_eV": 0.07}, "ground_state": {"method": "r²SCAN+rVV10", "program": "dft", "energy_above_hull_meV_per_atom": 33, "magnetic_order": "ferromagnetic"}, "notes_on_the_results": {"notes": ["HSE06 puts the valence top at zone-boundary point k = (0, 0.5, 0), so the holes' masses may differ from these.", "The gap of these bands, 0.10 eV, is well under HSE06's, 0.33, but HSE06 can overstate the gaps of such compounds, so either may be the nearer.", "The real crystal may be a metal, without these band edges.", "The remaining notes are on the crystal's structure and ground state.", "The crystal's relaxation began in space group C2/m with 12 atoms in the primitive cell, and didn't keep that symmetry."]}, "run_times": {"this_property": ["r²SCAN+rVV10 single point with band energies, 6 runs (12 atoms, 150 k-points, spin-polarised): from 28 s (bands at 2 k-points) to 2.2 min (bands at 287 k-points) on 16 vCPUs (Intel Xeon), summing to 7.7 min.", "BoltzTraP2, band interpolation and Boltzmann transport (12 atoms, 6 bands, 606 irreducible k-points): 7 s on 4 vCPUs (Intel Xeon).", "Together these used 2.0 vCPU-hours."]}}